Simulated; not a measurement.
{"formula": "Cu6ZnIn", "space_group": "P-6m2", "property": "Bader charges", "method": {"name": "r²SCAN, with Bader's analysis of the density", "program": "our DFT code", "known_error": "In our tests on over 100 crystals, our DFT code's and VASP's mean charges of an element differed by 0.01 e in the median, and by about 0.3 e at most, in perchlorates, where our DFT code's match a calculation with all the electrons."}, "notes": ["A Bader charge is not an oxidation state: in a salt it's usually smaller, and in an alloy it also counts how the atoms share the space.", "Our own script averages the atoms' charges, and gives any maximum of the density on a bond between two like atoms of a non-metal or metalloid to those atoms.", "Electrons between the atoms, as in an electride, count as an atom's unless the density has a maximum there."], "structure": {"cell": {"a": 5.274, "c": 4.276}, "sites": [["Cu", "3j", 0.5082, 0.4918, 0], ["Cu", "3k", 0.832, 0.168, 0.5], ["Zn", "1a", 0, 0, 0], ["In", "1d", "1/3", "2/3", 0.5]], "relaxed_in": "r²SCAN", "starting_structure": "a calculated one from the Open Quantum Materials Database"}, "values": {"mean_charges_e": {"Cu": -0.1, "Zn": 0.24, "In": 0.36}, "mean_basin_volumes_Å3": {"Cu": 12.5, "Zn": 12.5, "In": 15.5}}, "ground_state": {"method": "r²SCAN", "program": "our DFT code", "energy_above_hull_meV_per_atom": 35, "magnetic_order": "none"}, "notes_on_the_results": {"notes": ["The remaining notes are on the crystal's structure and ground state.", "Another structure of this formula, one from Alexandria in space group Pmm2, lies 7 meV per atom below the crystal."]}, "run_times": {"this_property": ["Our DFT code, r²SCAN single point with Bader charges (8 atoms, 1,200 k-points): 66 s on 4 vCPUs (Intel Xeon)."]}}